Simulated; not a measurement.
{"step": "CH3C(CH2)(CH3)N* → CH3C(CH2)CH3* + N*", "face": "Al₃Ta(110)", "about": "Part of a network of reactions for the thermal atomic layer deposition of Al3Ta on itself. The slab was cut from the crystal at rev-vdW-DF2's lattice (a = 3.846, c = 8.550 Å), and is 8.1 Å thick, with its lowest 57% of atoms held and Al outermost. In rev-vdW-DF2 it had the lowest surface energy of 23 endings of 9 low-index faces that aren't polar, each in its smallest cell, at chemical potentials midway between those of the film's equilibria with its two neighbouring solids. In rev-vdW-DF2's tests of this slab with Cl, CO and an adatom, a finer k-mesh than the energies' moved an energy of adsorption by up to 0.01 eV (0.7%), a wider cell (where the site was the same) by 0.01 eV (0.6%), and more held layers by 0.04 eV (2.3%), where the percentages are of those energies' mean size.", "method": "Plane-wave PAW DFT in our DFT code. rev-vdW-DF2 made the structures and vibrations, from starts that learned potentials proposed, and r²SCAN+rVV10, optB88-vdW and RPBE are single points on those structures. optB88-vdW is close kin to rev-vdW-DF2, so their agreement shows little, and RPBE has no dispersion, so it binds large fragments too weakly. A star marks what is adsorbed. Each fragment is alone in its cell on a clean face, where a film that grows is crowded and rough. Energies are electronic, with no zero-point energy unless they say so. The slab is Al66Ta18, with its lowest 48 atoms held, in a cell of 1.40 nm² by 25 Å, with a dipole correction. Its k-mesh is 2×2 shifted for structures and 3×3 for energies, which are extrapolated from a Gaussian smearing of 0.2 eV. Each energy had a search for lower electronic states. rev-vdW-DF2's also tested for a magnet, and the other methods have spin only where it found one. Wavenumbers are with the slab held still, so by the reduced mass the stretch of a bond to one of its atoms is too low, by up to about half where that atom is much the lighter. Reactants and products are each at their lowest found, and apart, from runs that aren't among those timed here. Atoms count as bonded within 1.22 times the sum of their covalent radii plus 0.1 Å, and hollows of different stacking aren't told apart.", "search": "The learned potential PET-MAD began 18 scans and 40 guesses with the bonds half made, and refined the lowest, which it also tried at 24 other places. Another learned potential climbed from 32 copies of the lowest tops. DFT tried 3 of the lowest paths, and a lower one may exist. Moves between sites and conformers are taken to be faster than the step. One calculator jumped between all these structures, which is the likely cause of any warning on its trajectory's energy.", "known_errors": ["Against 15 barriers of small molecules on Ru, Rh, Ir and NiAl, derived from measurements (three are those of functionals that match molecular beams, one of them RPBE), the mean absolute error was 0.41 eV (46% of the mean size) in rev-vdW-DF2, 0.50 (55%) in r²SCAN+rVV10, 0.35 (39%) in optB88-vdW and 0.16 (18%) in RPBE. On average rev-vdW-DF2 put the 7 from the gas 0.56 eV (77%) too low, the 5 splittings on the surface 0.29 eV (31%) too low and the 3 recombinations 0.28 eV (22%) too high. In rev-vdW-DF2, 29 differences between them of over 0.2 eV (0.87 on average) were 58% off, and 86% had the right sign. So rev-vdW-DF2 missed our pass mark (0.2 eV and 25%, with differences under 50% off and 85% right in sign). RPBE met it. Trends between faces are barely tested. No measured case had a halogen, a precursor or a large ligand, or was on Mo or a silicide.", "A random 162 steps were searched again on PET-MAD alone, about three times as hard and from another seed. In rev-vdW-DF2 its top was over 0.1 eV lower (about 14% of a typical barrier) in 24, and that much higher in 11. Only 10 of the lower ones were converged saddles that lead to the products, and those were at most 0.5 eV lower.", "As a test of the program alone, VASP made r²SCAN+rVV10 single points on the same structures for 1099 steps of smaller fragments without spin. Its barriers differed from our DFT code's by a mean 0.004 eV (0.6% of their mean size), and by at most 0.03."], "outcome": "The top is a saddle that was converged on DFT's forces, with a negative curvature along its mode. DFT relaxations from its two sides gave the structures before and after it. Those could stop at 0.05 eV/Å, so either may be a shelf and no true minimum.", "top_above_the_reactants_eV": {"rev-vdW-DF2": 0.74, "r²SCAN+rVV10": 0.79, "optB88-vdW": 0.69, "RPBE": 0.6, "range": "0.19 eV, 27% of their mean size (0.10 eV without RPBE)"}, "reaction_energy_eV": {"rev-vdW-DF2": 0.37, "r²SCAN+rVV10": 0.37, "optB88-vdW": 0.3, "RPBE": 0.03, "range": "0.34 eV, 127% of their mean size (0.07 eV without RPBE)", "signs": "too near zero to tell"}, "rates": {"about": "By transition-state theory, at kT/h over the highest in free energy of the top and the two sides, with no tunnelling, diffusion or count of equivalent paths. Where two fragments meet, a constant is per site, and is to be multiplied by both coverages. The adsorbate's atoms vibrate harmonically on a rigid slab, with imaginary modes and those under 50 cm⁻¹ raised to that, which understates the entropy of what is loosely bound.", "°C": [200, 300, 400], "forward": {"rev-vdW-DF2_zero_point_change_to_the_top_eV": -0.05, "rev-vdW-DF2_prefactor_over_the_top_at_300_°C_per_s": "2.7e+13", "log10_rate_constant_per_s": {"rev-vdW-DF2": [6.1, 7.4, 8.4], "r²SCAN+rVV10": [5.6, 7.0, 8.0], "optB88-vdW": [6.6, 7.8, 8.7], "RPBE": [7.5, 8.6, 9.4], "range": [1.9, 1.6, 1.4], "range_without_RPBE": [1.0, 0.8, 0.7]}}, "backward": {"rev-vdW-DF2_zero_point_change_to_the_top_eV": -0.03, "rev-vdW-DF2_prefactor_over_the_top_at_300_°C_per_s": "2.1e+11", "log10_rate_constant_per_s": {"rev-vdW-DF2": [7.7, 8.3, 8.8], "r²SCAN+rVV10": [7.1, 7.9, 8.4], "optB88-vdW": [7.4, 8.1, 8.6], "RPBE": [5.5, 6.5, 7.2], "range": [2.2, 1.8, 1.6], "range_without_RPBE": [0.6, 0.4, 0.4]}}}, "in_rev-vdW-DF2": {"apart": {"CH3C(CH2)(CH3)N*": "C to 1 Al; N to 2 Al and 1 Ta", "CH3C(CH2)CH3*": "no bond to the slab", "N*": "N to 2 Al and 1 Ta"}, "along_the_path": {"before": {"eV_against_the_top_on_the_structures_mesh": -0.75, "parting_C4–N13_Å": 1.52, "bonded": "C to 1 Al; N to 2 Al and 1 Ta"}, "top": {"eV_against_the_top_on_the_structures_mesh": 0.0, "parting_C4–N13_Å": 2.31, "bonded": "C to 1 Al; N to 2 Al and 1 Ta"}, "after": {"eV_against_the_top_on_the_structures_mesh": -0.38, "parting_C4–N13_Å": 3.8, "bonded": "N to 2 Al and 1 Ta"}}, "at_the_top": {"bonds_to_the_slab_Å": {"C1–Al(s)": [2.18], "N13–Al(s)": [1.85, 1.87], "N13–Ta(s)": [2.16]}, "own_bonds_Å": {"C1–C4": 1.43, "C4–C5": 1.49, "C4–C9": 1.5}, "bader_charge_e": -2.23, "bader_charges_e": {"C1": -0.47, "C4": 0.07, "C5": 0.03, "C9": 0.03, "N13": -1.92}, "work_function_eV": {"clean": 4.01, "with_it": 3.74}, "d_band_centre_of_the_bonded_atoms_when_clean_eV": 0.47, "largest_move_of_a_slab_atom_Å": 0.32, "wavenumbers_cm-1": "170i 70 80 137 186 200 239 271 379 397 420 430 521 602 666 787 855 904 966 992 1025 1032 1271 1288 1337 1349 1403 1408 1421 1429 1447 2841 2898 2928 2952 2952 3005 3009 3021", "structure_Å": "C1 0.00 0.00 2.31; H2 1.07 0.02 2.57; H3 -0.50 -0.90 2.69; C4 -0.70 1.21 2.59; C5 -2.15 1.12 2.94; H6 -2.29 0.55 3.87; H7 -2.61 2.11 3.06; H8 -2.70 0.58 2.15; C9 0.07 2.36 3.17; H10 0.24 2.17 4.25; H11 -0.47 3.32 3.09; H12 1.07 2.46 2.71; N13 -1.17 2.38 0.65; Al(s) 0.10 -0.71 0.25; Ta(s) -1.23 1.30 -1.21; Al(s) -2.66 3.37 0.10; Al(s) 0.26 3.40 0.06"}}, "run_times": ["a search for a fragment's poses with the learned potential PET-MAD (97 atoms): 555 s on 16 vCPUs (AMD EPYC).", "a search for a step's saddles with the learned potential PET-MAD (97 atoms): 1,043 s on 16 vCPUs (AMD EPYC).", "rev-vdW-DF2 search for a saddle and its ends in our DFT code, with the learned potential PET-MAD choosing the steps (97 atoms): 2,062 s on 16 vCPUs (Intel Xeon).", "rev-vdW-DF2 relaxation of a slab in our DFT code (84 atoms): 35 s on 16 vCPUs (AMD EPYC).", "rev-vdW-DF2 single point on a slab in our DFT code, with a search for lower electronic states, 3 runs (84 to 97 atoms): 18 to 260 s each on 16 vCPUs (AMD EPYC).", "r²SCAN+rVV10 single point on a slab in our DFT code, with a search for lower electronic states, 2 runs (84 to 97 atoms): 124 to 126 s each on 16 vCPUs (AMD EPYC).", "optB88-vdW single point on a slab in our DFT code, with a search for lower electronic states, 2 runs (84 to 97 atoms): 29 to 91 s each on 16 vCPUs (AMD EPYC, Intel Xeon).", "RPBE single point on a slab in our DFT code, with a search for lower electronic states, 2 runs (84 to 97 atoms): 28 to 49 s each on 16 vCPUs (AMD EPYC).", "searches for saddles and their ends with a learned potential, and not DFT (97 atoms): 17 s on one shared H100.", "rev-vdW-DF2 force constants of an adsorbate by finite differences in our DFT code, 3 runs (97 atoms): 532 to 1,688 s each on 16 vCPUs (AMD EPYC, Intel Xeon)."]}